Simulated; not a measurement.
{"formula": "Ti6Ru7Al16", "space_group": "Fm-3m", "property": "surface energy and work function", "of": {"face": "(1 0 0)", "termination": "half a plane of Ru, with Ti at 0.50 Å beneath it as cut"}, "method": {"name": "r²SCAN on a slab", "program": "dft"}, "notes": ["The cut leaves half of one plane on each side, and a face that ends in a whole plane can have very different values.", "The cut breaks 21.9 Al–Al (2.75 to 3.12 Å), 21.9 Ru–Al (2.47 to 2.65 Å), 11.0 Ti–Al (2.91 Å) and 11.0 Ti–Ru (3.05 to 3.06 Å) bonds per nm², for the two new faces together.", "The slab is bare and stoichiometric. A learned potential (PET-OMat) chose its cut and starting positions, from which r²SCAN relaxed it.", "The remaining notes are on the crystal's structure and ground state.", "r²SCAN can give a metal moments that are too large, or that the real one lacks, and can choose the wrong order."], "caution": "Some of these results are doubtful; see the notes after them.", "structure": {"cell": {"a": 12.073}, "sites": [["Ti", "24e", 0.2905, 0, 0], ["Ru", "4a", 0, 0, 0], ["Ru", "24d", 0, 0.25, 0.25], ["Al", "32f", 0.12, 0.12, 0.12], ["Al", "32f", 0.3414, 0.3414, 0.3414]], "relaxed_in": "r²SCAN", "starting_structure": "a calculated one from the Materials Project", "slab": {"atoms": 58, "thickness_A": 12.0, "surface_cell": {"a": 8.55, "b": 8.55, "gamma": 90.0}}}, "values": {"surface_energy_J_per_m2": null, "work_function_eV": null}, "ground_state": {"method": "r²SCAN", "program": "dft", "energy_above_hull_meV_per_atom": 97, "magnetic_order": "antiferromagnetic", "kind_of_order_is_decided_in_this_method": false}, "notes_on_the_results": {"notes": ["Those differ slightly, which adds to the error of any difference between the runs, and can by itself fail a check.", "The slab, or the cell that it's set against, may not have kept the crystal's state of spins and orbitals. So its figures are unreliable, and none is given as a value.", "The remaining notes are on the crystal's structure and ground state.", "The magnetic order is undecided, since the lowest states are too close to rank with confidence.", "In its magnetic order, a distortion strains the crystal by up to 0.2% and shifts atoms by up to 0.01 Å, which is averaged out in the structure that is given."], "on_the_method": {"known_error": "None applies, since it gives no value."}}, "run_times": {"this_property": ["The learned potential PET-OMat, first guess at the structure, which DFT may not use (58 atoms): 12 s on 4 vCPUs (AMD EPYC).", "The learned potential PET-OMat, screening and relaxations of candidate slabs, 5 runs: from 9 s (at most 96 atoms) to 7.4 min (at most 175 atoms, 6 faces) on 16 vCPUs (AMD EPYC), summing to 14 min.", "r²SCAN relaxation in a fixed cell, 4 runs (spin-polarised, cell with vacuum): from 4.1 min (58 atoms, 25 k-points, 6 steps) to 29 min (116 atoms, 15 k-points, 17 steps) on 16 vCPUs (AMD EPYC), summing to 60 min.", "r²SCAN single point, 8 runs (spin-polarised): from 1.8 min (58 atoms, 294 k-points) to 14 min (116 atoms, 35 k-points, cell with vacuum) on 16 vCPUs (AMD EPYC), summing to 44 min.", "r²SCAN relaxation in a fixed cell (58 atoms, 25 k-points, spin-polarised, cell with vacuum, 4 steps): 36 min on 16 vCPUs (Intel Xeon).", "Together these used 41 vCPU-hours.", "These runs were for 5 cuts of its faces together."]}}